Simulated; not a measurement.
{"formula": "Sr5Sn2P6", "space_group": "Pbam", "property": "refractive index and optical absorption", "method": {"name": "r²SCAN+rVV10 by independent particles, moved to HSE06's gap, without excitons, local fields, phonons or spin–orbit coupling", "program": "dft", "known_error": "In our tests on 54 crystals with direct gaps over 1.2 eV, it missed the refractive index measured below the gap by 3% on average, while Abbe numbers were about a quarter too high, and absorption near the edge was often only half the measured."}, "notes": ["The remaining notes are on the crystal's structure and ground state.", "A crystal with this formula and space group has been made, but this one began from another, predicted structure, and needn't have the same arrangement of atoms."], "caution": "Some of these results are doubtful; see the notes after them.", "structure": {"cell": {"a": 11.664, "b": 14.408, "c": 4.137}, "sites": [["Sr", "2a", 0, 0, 0], ["Sr", "4g", 0.0741, 0.2476, 0], ["Sr", "4g", 0.1595, 0.5064, 0], ["Sn", "4h", 0.1755, 0.7183, 0.5], ["P", "4g", 0.1793, 0.8285, 0], ["P", "4h", 0.0064, 0.613, 0.5], ["P", "4h", 0.1602, 0.0997, 0.5]], "relaxed_in": "r²SCAN+rVV10", "starting_structure": "a calculated one from the Alexandria database"}, "values": {"refractive_index_at_long_wavelengths": 3.02, "electronic_permittivity": 9.15, "refractive_index_at_589_nm": 3.39, "refractive_index_at_589_nm_by_polarisation": {"along a": 3.33, "along b": 3.42, "along c": 3.43}, "birefringence_at_long_wavelengths": 0.3, "birefringence_at_589_nm": 0.104, "abbe_number": null, "onset_of_direct_absorption_at_1_per_μm_eV": 0.97, "onset_above_band_gap_eV": 0.22, "onset_of_direct_absorption_at_10_per_μm_eV": 2.22, "direct_absorption_at_589_nm_per_μm": 8.0, "efficiency_of_an_ideal_solar_cell_0.5_μm_thick_by_direct_absorption_percent": 21.0}, "ground_state": {"method": "r²SCAN+rVV10", "program": "dft", "energy_above_hull_meV_per_atom": 13, "magnetic_order": "none"}, "notes_on_the_results": {"notes": ["Every transition is moved up by 0.37 eV, which makes the least direct gap 0.83 eV, as in HSE06. The band gap in HSE06 is 0.75 eV, and without phonons nothing is absorbed between the two.", "The transition across r²SCAN+rVV10's least direct gap, at Γ, is weak: its Kane energy 2|p|²/m is 0.51 eV, as a mean over polarisations (0.61 along a, 0.00 along b and 0.91 along c). That is summed over the 2 transitions within about 0.03 eV of the lowest. The first transition at that point whose mean Kane energy is 1 eV or more lies 0.13 eV higher.", "Some polarisation reaches 1 per μm at 0.96 eV, and at 1.43 eV all of them do, a spread of 0.48 eV. By axis, it is first reached at 1.43 eV along a, 0.96 eV along b and 1.23 eV along c.", "Up to 8 eV, the mean ε₂, smoothed by 0.1 eV, has a peak of 13 at 3.9 eV.", "Light of 589 nm lies above the direct gap, so the index there is the real part of a complex one, which we haven't tested and which can change fast with the wavelength. The mean index rises by 0.2770 from 656 to 486 nm, for an Abbe number of 8.6, which doesn't count, since the crystal absorbs at or near those wavelengths.", "Sunlight (AM1.5G) offers 57.5 mA/cm² above the band gap of 0.75 eV, of which a film 500 nm thick on a mirror, with no reflection at its front, absorbs 48.5 by direct transitions. With only the radiative loss of a perfect absorber with that gap, a film's efficiency would be 21.0%.", "The onsets share the error of HSE06's gap. In our tests on 27 semiconductors to which it gave under 1 eV, HSE06 missed the measured gap by 0.2 eV on average.", "The remaining notes are on the crystal's structure and ground state.", "The crystal lies 13 meV per atom above another structure of this formula, one from the Materials Project in space group Pbam too but with its atoms arranged differently.", "In r²SCAN+rVV10, a gap as narrow as this crystal's is often half the real one, or less."]}, "run_times": {"this_property": ["HSE06 single point with band energies (26 atoms, 12 k-points, bands at 6 k-points): 34 s on 32 vCPUs (AMD EPYC).", "r²SCAN+rVV10 single point with independent-particle optics (26 atoms, 60 k-points, 30-point k-mesh for the optics, 283 bands, k·p interpolation between the k-points): 68 s on 16 vCPUs (AMD EPYC).", "r²SCAN+rVV10 single point with independent-particle optics (26 atoms, 60 k-points, 1 k-point for the optics, 83 empty bands): 35 s on 16 vCPUs (AMD EPYC).", "Together these used 46 vCPU-minutes."]}}